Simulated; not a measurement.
{"formula": "Cu3SbS4", "space_group": "Pmn2_1", "property": "point defect", "of": {"defect": "interstitial S"}, "method": {"name": "r²SCAN supercell at one k-point, searched from several starting structures in PBEsol, corrected for its size, and set against HSE06's band edges", "program": "VASP 6.6.1, with our DFT code for the band edges and the permittivity, and pydefect 0.10.1 for the correction", "known_error": "This sort of defect wasn't checked systematically, but donors' levels deeper than 0.1 eV were 0.4 eV from measured ones on average, and anion vacancies' 0.6 eV; formation energies were 0.5 eV off for Schottky and Frenkel pairs, nearly all in halides, and a like calculation of neutral oxygen vacancies was 0.8 eV off; those tests had no host whose gap r²SCAN closes."}, "notes": ["Only its likeliest places were calculated, so a lower one may have been missed. Only the nearest neighbours are listed, so longer bonds may be left out.", "The values leave out spin–orbit coupling.", "The remaining notes are on the crystal's structure and ground state.", "A real form can lie above another if it is made at high pressure or temperature. DFT can also misrank two forms, as r²SCAN puts rutile above anatase, and hcp Co above bcc.", "r²SCAN puts Cu's and Ag's filled d levels too high, so such a compound's gap is typically 0.6 to 1.1 eV too narrow, and can close."], "caution": "Some of these results are doubtful; see the notes after them.", "values": {"host_band_gap_eV": 0.47, "stable_charges": [0], "further_charges_may_be_stable": true, "transition_levels": [], "formation_energy_with_fermi_level_at_valence_band_top_eV": {"0": 1.48}, "formation_energy_with_fermi_level_in_mid_gap_eV": 1.48, "growth_for_these_energies": {"favours_the_defect": "most", "chemical_potentials_from_elements_at_0_K_eV": {"S": 0.0}, "in_equilibrium_with": ["the phases into which the crystal would decompose, in its place", "elemental S"]}}, "structure": {"cell": {"a": 7.551, "b": 6.544, "c": 6.266}, "sites": [["Cu", "2a", 0, 0.1664, 0], ["Cu", "4b", 0.2514, 0.3316, 0.499], ["Sb", "2a", 0, 0.8333, 0.5026], ["S", "2a", 0, 0.1802, 0.6356], ["S", "2a", 0, 0.8324, 0.1145], ["S", "4b", 0.2388, 0.3428, 0.1352]], "relaxed_in": "r²SCAN", "starting_structure": "a calculated one from the Materials Project"}, "ground_state": {"method": "r²SCAN", "program": "our DFT code", "energy_above_hull_meV_per_atom": 21, "magnetic_order": "none"}, "notes_on_the_results": {"notes": ["Charges from 0 to −2 were calculated, in a supercell of 64 atoms whose images lie 11.8 Å apart. There, at one mean-value k-point, away from Γ, VASP relaxed nine defect structures with PBEsol, and then, with r²SCAN, the best at each charge that the defect held. A relaxation stops, often at its first step in the second functional, once it is predicted to gain under 4 meV more in the first or 8 meV in the second, and that gain is counted. One that runs out of steps may have up to 50 meV left. The size correction (after Kumagai and Oba) uses a static permittivity of 19 to 26 by axis, from our DFT code's perturbation theory with r²SCAN. That functional gives this crystal next to no gap, so the permittivity is a rough one, from a coarse k-mesh that avoids the points of high symmetry.", "Aligned by the mean electrostatic potential, HSE06's valence-band top lies 0.61 eV below r²SCAN's, and its conduction-band bottom 0.13 eV below r²SCAN's, whose gap is 0.00 eV with the supercell's settings. Since its bands meet or nearly do, r²SCAN's edges needn't be the same states as HSE06's, so whatever rests on them is rough. Unless it is said below, a deep level stays put while those edges move, so its depth changes by that edge's shift.", "The defect is neutral at every Fermi level, with no level in the gap.", "At a charge of 0, it has 1 S at 2.03 Å and 2 Cu at 2.23 to 2.29 Å, and 3 S atoms have moved 0.8 to 1.0 Å off their sites.", "These energies put the crystal 21 meV per atom above its competing phases of other formulas, which is within the functional's error, so it is taken as level with them, which narrows the chemical potentials' range or fixes them.", "No run was made at a positive charge, since the search stops where PBEsol shows no level of the defect's own for more holes, so such a state isn't ruled out.", "The remaining notes are on the crystal's structure and ground state.", "Another structure of this formula, a measured one (COD 9011133) in space group I-42m, lies 7 meV per atom below the crystal."]}, "run_times": {"this_property": ["Our DFT code, r²SCAN single point (16 atoms, 36 k-points): 13 s on 4 vCPUs (AMD EPYC).", "Our DFT code, HSE06 single point with band energies, 2 runs (16 atoms, 54 k-points, bands at 4 k-points): 3.1 to 3.6 min each on 16 vCPUs (AMD EPYC).", "Our DFT code, HSE06 single point (16 atoms, 54 k-points): 1.7 min on 16 vCPUs (AMD EPYC).", "Our DFT code, r²SCAN single point with band energies (16 atoms, 64 k-points, bands at 4 k-points): 17 s on 4 vCPUs (AMD EPYC).", "Our DFT code, r²SCAN DFPT permittivity and Born charges with their ground state (16 atoms, 36 k-points): 4.6 min on 16 vCPUs (AMD EPYC).", "Our DFT code, r²SCAN DFPT Γ-point phonons with their ground state (16 atoms, 36 k-points): 47 min on 16 vCPUs (AMD EPYC).", "pydefect, finite-size charge corrections, 5 runs: 2 to 3 s each on 4 vCPUs (AMD EPYC), summing to 13 s.", "Its runs, timed or not, include those on the perfect crystal, and any on an element, but not those behind its hull of competing phases."]}}